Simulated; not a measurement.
{"formula": "Ba2IrPtSn4", "space_group": "Amm2", "property": "Bader charges", "method": {"name": "r²SCAN, with Bader's analysis of the density", "program": "our DFT code", "known_error": "In our tests on over 100 crystals, our DFT code's and VASP's mean charges of an element differed by 0.01 e in the median, and by about 0.3 e at most, in perchlorates, where our DFT code's match a calculation with all the electrons."}, "notes": ["A Bader charge is not an oxidation state: in a salt it's usually smaller, and in an alloy it also counts how the atoms share the space.", "Our own script averages the atoms' charges, and gives any maximum of the density on a bond between two like atoms of a non-metal or metalloid to those atoms.", "Electrons between the atoms, as in an electride, count as an atom's unless the density has a maximum there.", "The values leave out spin–orbit coupling."], "values": {"mean_charges_e": {"Ba": 1.25, "Ir": -1.41, "Pt": -1.38, "Sn": 0.07}, "mean_basin_volumes_Å3": {"Ba": 28.0, "Ir": 26.6, "Pt": 26.7, "Sn": 27.0}}, "structure": {"cell": {"a": 7.719, "b": 4.411, "c": 12.752}, "sites": [["Ba", "2a", 0, 0, 0], ["Ba", "2b", 0.5, 0, 0.1076], ["Ir", "2a", 0, 0, 0.2697], ["Pt", "2b", 0.5, 0, 0.8361], ["Sn", "4c", 0.1958, 0, 0.7195], ["Sn", "4c", 0.298, 0, 0.3877]], "relaxed_in": "r²SCAN", "starting_structure": "a calculated one from the Open Quantum Materials Database"}, "ground_state": {"method": "r²SCAN", "program": "our DFT code", "energy_above_hull_meV_per_atom": 7, "magnetic_order": "none"}, "run_times": {"this_property": ["Our DFT code, r²SCAN single point with Bader charges (8 atoms, 432 k-points): 52 s on 4 vCPUs (AMD EPYC)."]}}